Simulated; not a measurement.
{"material": "amorphous SiO₂/largely crystalline HfO₂ with an oxide layer of 75% P and 25% Al", "family": "dipole layers between amorphous silica and largely crystalline hafnia", "design": {"dopant": "P", "codopant": "Al", "share": 25}, "added_cations_1e14_per_cm2": {"Al": 1.81, "P": 5.44}, "method": "Learned potentials made this structure. NEP89 quenched the two films, and PET-MAD relaxed them, and then, with every mass set to 25 u, melted the middle of the stack at 5000 K, held it at 3200 K for 4.5 ps, cooled it to 1400 K in 9 ps and then to 100 K, and relaxed it. r²SCAN at 500 eV (PAW, Γ point, dipole correction) then relaxed it for up to 12 steps, towards 0.12 eV/Å. Atoms tagged 0 stayed where the potentials put them, and those tagged 2 moved as one body. The undoped stacks' and crystalline oxides' values were calculated beforehand in the DFT code, with the same PAW files. A threshold shift is the vacuum step of a blank, which is the same stack with a layer of HfO₂, less this stack's. In trials with P alone, no chain of bonds joined the silica to the hafnia in 3 of 16 cells. The shift of such a cell is that of two separate faces with the oxide between them, and not of a bonded gate stack.", "check_against_measurements": "This method missed its check: for six elements, differences between mean shifts were 0.32 V off, where 0.25 was allowed and predicting no change gives 0.44. That supports a large change's direction, and not its size. The other quantities are unchecked. Measured with Al alone, in other stacks: +40 mV for each 10¹⁴/cm² (Suarez-Segovia et al., IEEE Electron Device Letters), and +0.12 V for 0.56 nm of its oxide (Zheng et al., IEEE Transactions on Electron Devices, 2022). No measured shift was compared for P.", "limits": "There is no silicon channel, gate metal or fixed charge, and the layer was put at the interface by hand. The potentials have no explicit long-range electrostatics. PET-MAD's energies favour large dipoles more than r²SCAN's do, so it probably exaggerates differences between layers. The slab's free faces can set its gap. The melt's height is fixed by an assumed volume for each oxide, which the added thickness mostly repeats.", "note": "This is one small glass. Its step scatters from glass to glass by 0.6 to 1.2 V, depending on the layer, so only the mean of many is a prediction. A state's shares are as the DFT code divides it among the atoms, and another division would give other shares.", "zero_of_the_shifts": "The blank only adds HfO₂ to HfO₂, which should shift nothing, yet its vacuum step lies 0.26 ± 0.05 V from that of the stack with no layer, for an unknown cause. So the zero of these shifts is unsure by about that much, and those from the blank were mostly more negative than the measured ones.", "threshold_shift_of_all_cells_V": {"mean": -0.291, "standard_error": 0.093, "cells": 126, "mean_from_the_stack_with_no_layer": -0.027}, "r2SCAN": {"vacuum_step_hafnia_less_silica_eV": -1.718, "slab_gap_eV": 3.64, "highest_filled_state_shares": {"O": 0.96, "Si": 0.0, "Hf": 0.03, "P": 0.01, "Al": 0.0}, "lowest_empty_state_shares": {"O": 0.47, "Si": 0.0, "Hf": 0.52, "P": 0.01, "Al": 0.0}, "threshold_shift_V": 0.33, "largest_force_left_eV_per_angstrom": 0.059, "dopants": {"Al": {"effective_coordination_number": 3.57, "oxygen_bond_angstrom": 1.766, "share_of_its_oxygens_on_Si": 0.0, "share_of_its_oxygens_on_Hf": 0.43}, "P": {"effective_coordination_number": 3.97, "oxygen_bond_angstrom": 1.539, "share_of_its_oxygens_on_Si": 0.04, "share_of_its_oxygens_on_Hf": 0.79}}, "Si_O_Si_bridges": 47, "oxygens_on_one_Si": 2, "O_O_bonds": 0}, "structure_from_the_learned_potentials": {"cell_angstrom": [10.5, 10.5, 30.0], "elements": "O O O Si O O Si Si O O O O O O Si O O Si Si O O O Si O O Si Si Si Si O O O Si Si O O O O O O O O O Si O Si O O O O O O Si Si Si O Si O Si O Si O O Si O Si Si O O O O O O O Hf O O O Hf O O O Hf O O O O Hf Hf Hf O Hf Hf Hf O Hf Hf O Hf O Hf Hf O O O Hf Hf O O O O O Hf O O O Hf O O O Hf Hf O Hf O Hf Hf O O O O O O O O O Hf O O O O O O O O P P O O O O P O O Al O P O O P O Al O O O P O O O O", "tags": "00101011101100111000011000001111010101111000110011001100011111110000110021212221121112122211212111211121221221111212221222212111111222112222121211111111111111111111111111", "positions_angstrom": [[1.993, 1.491, 8.912], [4.124, 2.274, 7.515], [1.718, 9.5, 12.186], [9.264, 4.665, 5.99], [8.633, 8.818, 9.988], [5.684, 2.677, 5.483], [4.748, 9.982, 9.597], [3.775, 4.07, 11.19], [8.242, 0.823, 10.393], [8.797, 4.752, 7.545], [8.512, 0.152, 13.014], [0.965, 5.748, 9.73], [2.145, 7.383, 7.975], [10.11, 0.345, 8.667], [6.427, 5.377, 10.56], [9.848, 8.522, 12.418], [3.538, 3.594, 9.678], [0.971, 0.713, 7.904], [4.201, 2.12, 5.909], [4.209, 0.537, 5.547], [8.827, 8.846, 6.0], [4.212, 2.807, 12.082], [8.708, 10.278, 9.252], [0.707, 1.694, 6.622], [6.186, 9.282, 5.98], [2.077, 8.446, 6.742], [9.853, 7.606, 6.31], [4.667, 9.713, 6.368], [4.858, 1.378, 11.762], [3.617, 8.274, 13.377], [7.57, 4.866, 11.595], [6.576, 4.568, 9.155], [0.854, 7.152, 8.94], [8.875, 3.929, 11.347], [7.365, 2.613, 7.614], [4.944, 5.194, 11.167], [4.688, 10.034, 7.956], [3.728, 9.099, 10.585], [1.246, 6.849, 12.118], [0.751, 8.324, 10.061], [4.099, 0.228, 12.618], [10.065, 7.369, 7.936], [2.804, 2.816, 5.336], [7.881, 3.848, 8.532], [4.667, 1.004, 10.176], [7.985, 1.227, 11.944], [1.689, 9.894, 7.347], [1.978, 3.761, 7.613], [10.228, 4.685, 11.768], [6.725, 6.907, 10.192], [3.549, 8.567, 6.067], [7.71, 10.076, 8.003], [3.327, 9.391, 12.165], [1.076, 5.449, 11.339], [2.926, 2.761, 8.482], [8.186, 3.61, 5.317], [1.425, 3.113, 6.228], [6.167, 9.411, 10.052], [8.511, 9.036, 13.14], [1.512, 5.926, 17.745], [7.213, 8.357, 10.64], [8.766, 2.602, 12.245], [6.406, 1.437, 12.161], [0.732, 8.321, 11.683], [9.304, 6.249, 5.574], [7.235, 2.443, 5.992], [7.643, 9.903, 6.393], [7.726, 0.898, 5.701], [8.865, 3.497, 9.774], [2.372, 4.603, 11.748], [0.268, 4.088, 5.657], [0.856, 7.983, 5.759], [8.332, 4.87, 24.63], [3.146, 6.601, 19.56], [1.787, 3.117, 24.254], [10.431, 8.779, 16.732], [8.329, 1.37, 24.626], [0.316, 10.118, 22.869], [9.702, 8.367, 23.155], [4.324, 1.214, 21.067], [7.955, 10.129, 18.685], [0.314, 3.119, 22.867], [0.994, 10.358, 16.374], [8.484, 8.557, 14.647], [9.72, 4.734, 20.991], [3.039, 10.125, 22.671], [6.961, 0.893, 20.776], [1.788, 10.118, 24.256], [1.788, 6.616, 24.25], [7.039, 6.617, 24.258], [8.589, 3.42, 18.994], [3.709, 3.003, 20.308], [4.454, 8.37, 23.152], [7.408, 3.107, 20.58], [3.082, 8.37, 24.622], [8.71, 10.244, 20.505], [8.662, 6.6, 20.411], [4.029, 2.756, 15.712], [7.035, 3.117, 24.255], [2.051, 4.46, 15.485], [10.472, 3.158, 19.898], [2.382, 7.883, 20.951], [0.639, 1.368, 24.682], [0.866, 6.742, 20.047], [3.082, 4.867, 24.621], [9.702, 1.368, 23.155], [5.426, 6.131, 16.472], [5.891, 8.371, 24.683], [5.564, 3.116, 22.864], [1.604, 1.678, 20.187], [9.555, 8.414, 21.056], [5.489, 9.763, 19.014], [8.722, 7.814, 16.434], [3.041, 6.619, 22.666], [7.054, 7.792, 20.474], [5.566, 6.619, 22.868], [4.449, 1.367, 23.155], [0.641, 4.87, 24.68], [7.273, 8.448, 12.254], [8.29, 10.118, 22.671], [7.037, 10.118, 24.255], [9.7, 4.868, 23.155], [8.332, 8.368, 24.628], [5.198, 2.648, 17.479], [0.641, 8.365, 24.681], [5.507, 6.514, 20.272], [8.41, 4.796, 17.131], [4.384, 8.308, 21.055], [9.338, 3.308, 16.063], [9.412, 1.7, 20.965], [6.524, 4.114, 17.019], [8.289, 6.618, 22.672], [0.316, 6.617, 22.861], [5.89, 4.868, 24.679], [4.446, 5.116, 14.836], [7.375, 6.252, 16.049], [4.453, 4.868, 23.15], [5.888, 1.367, 24.681], [3.035, 3.113, 22.668], [3.081, 1.369, 24.63], [4.407, 4.828, 21.052], [8.286, 3.121, 22.671], [5.704, 3.0, 19.55], [5.568, 10.119, 22.862], [8.746, 6.396, 18.413], [6.6, 10.012, 17.95], [10.346, 2.307, 16.631], [3.966, 4.725, 17.145], [0.413, 2.989, 17.924], [2.152, 9.663, 20.204], [7.076, 5.161, 20.628], [3.115, 8.152, 14.88], [6.856, 8.86, 16.985], [9.894, 6.052, 16.046], [5.463, 10.436, 20.654], [3.528, 2.467, 18.482], [1.817, 5.842, 19.204], [1.978, 7.136, 15.02], [9.746, 0.934, 16.964], [3.55, 4.215, 15.703], [1.958, 0.282, 18.052], [1.134, 5.91, 15.99], [4.307, 7.745, 15.737], [0.993, 1.863, 15.694], [5.551, 6.533, 18.369], [1.418, 0.303, 19.486], [2.541, 9.525, 15.29], [1.825, 4.408, 19.794], [6.207, 0.854, 17.277], [10.453, 10.446, 19.454]]}, "structure_after_r2SCAN": {"cell_angstrom": [10.5, 10.5, 30.0], "elements": "O O O Si O O Si Si O O O O O O Si O O Si Si O O O Si O O Si Si Si Si O O O Si Si O O O O O O O O O Si O Si O O O O O O Si Si Si O Si O Si O Si O O Si O Si Si O O O O O O O Hf O O O Hf O O O Hf O O O O Hf Hf Hf O Hf Hf Hf O Hf Hf O Hf O Hf Hf O O O Hf Hf O O O O O Hf O O O Hf O O O Hf Hf O Hf O Hf Hf O O O O O O O O O Hf O O O O O O O O P P O O O O P O O Al O P O O P O Al O O O P O O O O", "tags": "00101011101100111000011000001111010101111000110011001100011111110000110021212221121112122211212111211121221221111212221222212111111222112222121211111111111111111111111111", "positions_angstrom": [[1.993, 1.491, 8.912], [4.124, 2.274, 7.515], [1.802, 9.462, 12.223], [9.264, 4.665, 5.99], [8.643, 8.807, 9.96], [5.684, 2.677, 5.483], [4.79, 10.026, 9.573], [3.77, 4.098, 11.173], [8.248, 0.813, 10.399], [8.797, 4.752, 7.545], [8.515, 0.171, 13.022], [0.941, 5.749, 9.729], [2.145, 7.383, 7.975], [10.11, 0.345, 8.667], [6.416, 5.384, 10.547], [9.894, 8.612, 12.307], [3.534, 3.602, 9.672], [0.971, 0.713, 7.904], [4.201, 2.12, 5.909], [4.209, 0.537, 5.547], [8.827, 8.846, 6.0], [4.24, 2.849, 12.064], [8.712, 10.276, 9.25], [0.707, 1.694, 6.622], [6.186, 9.282, 5.98], [2.077, 8.446, 6.742], [9.853, 7.606, 6.31], [4.667, 9.713, 6.368], [4.889, 1.422, 11.738], [3.876, 8.228, 13.15], [7.535, 4.841, 11.593], [6.573, 4.569, 9.148], [0.854, 7.152, 8.94], [8.862, 3.935, 11.348], [7.365, 2.613, 7.614], [4.92, 5.237, 11.129], [4.688, 10.034, 7.956], [3.719, 9.16, 10.493], [1.244, 6.846, 12.116], [0.812, 8.341, 10.044], [4.108, 0.27, 12.565], [10.065, 7.369, 7.936], [2.804, 2.816, 5.336], [7.881, 3.848, 8.532], [4.735, 1.05, 10.149], [7.999, 1.24, 11.944], [1.689, 9.894, 7.347], [1.978, 3.761, 7.613], [10.199, 4.719, 11.77], [6.747, 6.906, 10.184], [3.549, 8.567, 6.067], [7.71, 10.076, 8.003], [3.406, 9.41, 12.08], [1.059, 5.451, 11.333], [2.926, 2.761, 8.482], [8.186, 3.61, 5.317], [1.425, 3.113, 6.228], [6.175, 9.416, 10.077], [8.574, 9.057, 13.088], [1.905, 5.921, 17.455], [7.232, 8.356, 10.632], [8.792, 2.607, 12.244], [6.426, 1.471, 12.165], [0.795, 8.33, 11.659], [9.304, 6.249, 5.574], [7.235, 2.443, 5.992], [7.643, 9.903, 6.393], [7.726, 0.898, 5.701], [8.86, 3.5, 9.776], [2.354, 4.597, 11.734], [0.268, 4.088, 5.657], [0.856, 7.983, 5.759], [8.718, 4.925, 24.334], [3.54, 6.636, 19.251], [2.173, 3.172, 23.958], [10.799, 8.735, 16.491], [8.715, 1.425, 24.33], [0.702, 10.173, 22.573], [10.088, 8.422, 22.86], [4.714, 1.272, 20.782], [8.329, 10.122, 18.404], [0.7, 3.174, 22.571], [1.345, 10.307, 16.106], [8.685, 8.549, 14.574], [10.104, 4.759, 20.685], [3.425, 10.18, 22.375], [7.356, 0.942, 20.489], [2.174, 10.173, 23.961], [2.174, 6.671, 23.954], [7.425, 6.672, 23.962], [8.967, 3.452, 18.689], [4.114, 3.042, 19.988], [4.84, 8.425, 22.857], [7.794, 3.161, 20.283], [3.468, 8.425, 24.327], [9.099, 10.285, 20.207], [9.037, 6.636, 20.122], [4.379, 2.684, 15.421], [7.421, 3.172, 23.959], [2.402, 4.385, 15.22], [10.857, 3.183, 19.579], [2.764, 7.905, 20.66], [1.025, 1.424, 24.387], [1.261, 6.757, 19.743], [3.468, 4.922, 24.325], [10.088, 1.423, 22.859], [5.817, 6.04, 16.153], [6.277, 8.426, 24.387], [5.95, 3.172, 22.569], [1.985, 1.706, 19.881], [9.942, 8.455, 20.761], [5.858, 9.794, 18.786], [9.074, 7.759, 16.303], [3.427, 6.674, 22.371], [7.432, 7.808, 20.141], [5.953, 6.674, 22.572], [4.835, 1.422, 22.859], [1.027, 4.926, 24.384], [7.322, 8.441, 12.246], [8.676, 10.173, 22.376], [7.423, 10.173, 23.959], [10.086, 4.923, 22.86], [8.718, 8.423, 24.332], [5.573, 2.589, 17.162], [1.027, 8.42, 24.385], [5.884, 6.528, 19.951], [8.783, 4.734, 16.821], [4.751, 8.32, 20.76], [9.677, 3.243, 15.734], [9.804, 1.755, 20.665], [6.895, 4.051, 16.664], [8.675, 6.673, 22.376], [0.702, 6.672, 22.565], [6.276, 4.923, 24.384], [4.786, 5.036, 14.54], [7.762, 6.204, 15.776], [4.839, 4.923, 22.855], [6.274, 1.422, 24.385], [3.421, 3.168, 22.372], [3.467, 1.424, 24.335], [4.792, 4.875, 20.761], [8.672, 3.176, 22.375], [6.1, 3.049, 19.232], [5.954, 10.174, 22.566], [9.098, 6.396, 18.13], [6.956, 9.981, 17.7], [10.694, 2.258, 16.311], [4.338, 4.649, 16.858], [0.767, 2.976, 17.59], [2.509, 9.695, 19.944], [7.463, 5.193, 20.356], [3.467, 8.083, 14.672], [7.17, 8.772, 16.812], [10.258, 5.985, 15.807], [5.855, 10.508, 20.388], [3.931, 2.406, 18.199], [2.219, 5.862, 18.906], [2.338, 7.071, 14.81], [10.093, 0.901, 16.69], [3.902, 4.143, 15.422], [2.335, 0.26, 17.764], [1.49, 5.835, 15.723], [4.697, 7.669, 15.462], [1.325, 1.798, 15.37], [5.943, 6.423, 18.059], [1.796, 0.327, 19.194], [2.922, 9.451, 15.119], [2.226, 4.425, 19.489], [6.574, 0.798, 16.982], [10.827, 10.492, 19.159]]}, "run_times": ["melt and quench of 2 cells with the learned potential PET-MAD, 64 runs (170 atoms): 2,314 to 6,516 s each on 4 vCPUs (AMD EPYC, Intel Xeon).", "r²SCAN relaxation, 128 runs (170 atoms): 113 to 1,440 s each on 16 vCPUs (AMD EPYC, Intel Xeon).", "HSE06 single point, 3 runs (170 atoms): 576 to 967 s each on 16 vCPUs (AMD EPYC, Intel Xeon)."]}